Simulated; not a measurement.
{"formula": "Mg6Ag5Bi", "space_group": "Immm", "property": "Bader charges", "method": {"name": "r²SCAN, with Bader's analysis of the density", "program": "our DFT code", "known_error": "In our tests on over 100 crystals, our DFT code's and VASP's mean charges of an element differed by 0.01 e in the median, and by about 0.3 e at most, in perchlorates, where our DFT code's match a calculation with all the electrons."}, "notes": ["Sites are numbered by element in the order of the structure's list, and are given only where an element's atoms differ by 0.05 e or more.", "A Bader charge is not an oxidation state: in a salt it's usually smaller, and in an alloy it also counts how the atoms share the space.", "Our own script averages the atoms' charges, and gives any maximum of the density on a bond between two like atoms of a non-metal or metalloid to those atoms.", "Electrons between the atoms, as in an electride, count as an atom's unless the density has a maximum there.", "The values leave out spin–orbit coupling."], "structure": {"cell": {"a": 4.725, "b": 6.904, "c": 14.258}, "sites": [["Mg", "4g", 0, 0.2249, 0], ["Mg", "8l", 0, 0.261, 0.3259], ["Ag", "2b", 0, 0.5, 0.5], ["Ag", "4i", 0, 0, 0.1671], ["Ag", "4j", 0.5, 0, 0.3334], ["Bi", "2c", 0.5, 0.5, 0]], "relaxed_in": "r²SCAN", "starting_structure": "a calculated one from the Alexandria database"}, "values": {"mean_charges_e": {"Mg": 1.55, "Ag": -1.56, "Bi": -1.49}, "charges_of_unlike_sites_e": {"Ag1": -1.51, "Ag2": -1.72, "Ag3": -1.41}, "mean_basin_volumes_Å3": {"Mg": 6.6, "Ag": 31.0, "Bi": 38.2}}, "ground_state": {"method": "r²SCAN", "program": "our DFT code", "energy_above_hull_meV_per_atom": 67, "magnetic_order": "none"}, "run_times": {"this_property": ["Our DFT code, r²SCAN single point with Bader charges (12 atoms, 432 k-points): 12 s on 16 vCPUs (AMD EPYC)."]}}